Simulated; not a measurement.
{"material": "amorphous Si₇₄Mg₂₆ oxynitride with 16% N", "family": "silicate glasses and oxynitrides", "design": {"base": "Si", "second": "Mg", "second_percent": 26, "third": null, "third_percent": 0, "fourth": null, "fourth_percent": 0, "nitrogen": 16}, "nominal_atomic_percent": {"Mg": 9.96, "N": 9.87, "O": 51.83, "Si": 28.34}, "method": "One cell of this glass, which learned potentials quenched from the melt and DFT then relaxed. One cell's values scatter about the glass's. Springs kept the hot anions from pairing. So fast a quench leaves more disorder than a real glass has, and the composition may really crystallise or unmix. VASP then calculated the cells in r²SCAN+rVV10 at one k-point, without spin. A cell counts as relaxed if no force is over 0.15 eV/Å. A learned potential proposes how the ions follow a strain or a field, and directions in which it slides are pinned. That can leave one cell's modulus a fifth too high. The moduli are Voigt's averages, an upper bound. Neighbours are counted within 1.32 times the cation's usual distance to its three nearest anions, and their means are over the cations. The mean bond length averages each kind of bond's median. The formation energy is from the elements' crystals and molecules, whose runs had their own cutoff and k-meshes, with no correction. The electrons' responses are plain r²SCAN's. The spectrum is of independent electrons on a finer mesh, with the empty bands raised by HSE06's shift. Tauc's line is fitted where α is 30,000 to 200,000 per cm, and no gap is given where it ends well below the cells' lowest transitions. The index is at 633 nm, from ε∞ in a finite field, with that spectrum's dispersion.", "check_against_measurements": {"summary": "Against measurements on dense films and bulk glasses of oxides and oxynitrides, this method's mean error, and its root-mean-square error in a change, were: density 1% low and 5% (45 cases); Young's modulus 18% low and 21% (29 cases); index 1% high and 3% (34 cases); dielectric constant κ 3% low and 37% (76 cases); Tauc gap 13% low and 23% (31 cases, and 1 with no value). Over amorphous materials of all sorts, they were 1% high and 2% for 50 bond lengths, and 1% high and 13% for 53 coordination numbers. No formation energy or thermal conductivity was compared.", "properties": {"density": {"bar": "met", "least_change_taken_as_resolved": "12%"}, "Young's modulus": {"bar": "missed, with an error in a change of 21% (23% among films), against a bar of 11% and 64% for predicting no change", "least_change_taken_as_resolved": "26%"}, "refractive index": {"bar": "missed, with an error in a change of 4.1% among films, against a bar of 3.5% and 19% for predicting no change", "least_change_taken_as_resolved": "7%"}, "dielectric constant κ": {"bar": "missed, with an error in a change of 37% (45% among films), against a bar of 15% and 90% for predicting no change", "least_change_taken_as_resolved": "57%"}, "Tauc gap": {"bar": "missed, with an error in a change of 23%, against a bar of 9% and 39% for predicting no change", "least_change_taken_as_resolved": "26%"}, "mean bond length": {"bar": "missed, with an error in a change of 2.7% among films, against a bar of 2% and 22% for predicting no change", "least_change_taken_as_resolved": "4%"}, "mean coordination number": {"bar": "missed, with an error in a change of 13% (15% among films), against a bar of 10% and 69% for predicting no change", "least_change_taken_as_resolved": "17%"}}}, "atoms_in_the_cell": {"Mg": 10, "N": 10, "O": 53, "Si": 29}, "density_g_per_cm3": 2.652, "youngs_modulus_gpa": 111.925, "mean_coordination": 4.077, "mean_bond_length_angstrom": 1.742, "formation_energy_ev_per_atom": -2.602, "static_dielectric_constant": 6.332, "refractive_index": 1.619, "tauc_gap_ev": 6.092, "bulk_modulus_gpa": 80.387, "shear_modulus_gpa": 44.136, "electronic_dielectric_constant": 2.582, "hse06_gap_between_levels_at_gamma_ev": 5.205, "failures": [], "structure_from_the_learned_potential": {"cubic_cell_side_angstrom": 10.867, "positions_angstrom": {"Mg": [[1.041, 5.88, 8.524], [9.153, 6.544, 3.552], [4.012, 1.752, 4.554], [2.094, 9.464, 4.504], [7.285, 7.472, 5.455], [1.859, 6.409, 3.606], [5.62, 10.273, 0.602], [9.91, 3.153, 3.001], [1.323, 8.467, 7.33], [7.347, 2.575, 0.125]], "N": [[4.683, 5.155, 0.438], [0.223, 2.248, 4.395], [7.472, 4.65, 10.593], [9.519, 5.077, 8.529], [6.804, 8.616, 0.848], [5.489, 5.037, 8.519], [2.246, 5.314, 1.675], [8.127, 2.644, 2.157], [5.793, 2.597, 7.02], [4.013, 10.243, 10.343]], "O": [[10.352, 8.833, 2.057], [2.56, 9.145, 8.763], [0.721, 7.037, 0.635], [5.763, 5.101, 5.524], [7.396, 7.443, 3.387], [0.552, 9.096, 5.687], [6.655, 3.036, 4.403], [5.098, 7.229, 6.924], [3.323, 7.426, 10.805], [9.265, 7.546, 5.261], [2.49, 0.699, 8.066], [5.055, 7.035, 2.364], [10.855, 6.112, 2.828], [7.403, 0.536, 7.31], [1.879, 8.229, 2.933], [4.901, 0.026, 7.852], [5.409, 0.524, 5.307], [2.501, 2.34, 2.822], [9.5, 10.023, 4.281], [5.621, 2.977, 9.821], [7.211, 0.46, 3.583], [7.96, 4.216, 6.439], [10.114, 5.11, 0.283], [2.361, 6.716, 7.345], [2.535, 0.52, 4.55], [10.61, 4.527, 6.055], [9.147, 0.234, 1.865], [1.65, 9.373, 0.516], [3.827, 3.428, 5.372], [7.638, 6.806, 7.471], [9.192, 9.553, 6.987], [1.655, 4.43, 4.204], [6.585, 4.862, 2.355], [3.159, 8.711, 5.915], [9.563, 0.437, 8.914], [0.468, 3.733, 1.878], [6.75, 0.879, 0.914], [7.593, 9.617, 9.243], [2.181, 5.196, 9.858], [3.476, 6.235, 5.047], [10.585, 7.366, 8.007], [1.597, 2.882, 6.653], [5.586, 9.463, 3.093], [8.639, 7.36, 9.834], [3.418, 3.072, 8.444], [8.735, 4.612, 3.758], [6.063, 7.464, 9.419], [4.259, 4.661, 3.189], [9.637, 2.561, 7.475], [0.792, 2.292, 9.083], [0.707, 0.101, 2.843], [6.817, 9.292, 5.481], [9.232, 2.802, 10.053]], "Si": [[10.105, 10.236, 2.804], [8.43, 10.422, 8.103], [2.901, 8.948, 10.44], [5.886, 0.856, 6.889], [3.575, 10.54, 8.736], [1.93, 3.875, 2.592], [10.076, 1.962, 8.913], [0.42, 5.539, 1.354], [9.129, 6.791, 8.388], [6.299, 10.254, 4.371], [2.076, 2.257, 8.057], [1.408, 1.3, 3.689], [9.044, 4.505, 10.136], [9.416, 4.111, 7.094], [3.535, 7.251, 6.388], [7.304, 8.265, 10.173], [5.887, 4.667, 10.189], [6.551, 3.685, 5.891], [6.044, 6.587, 8.071], [0.817, 3.481, 5.356], [0.963, 8.335, 1.575], [9.82, 9.03, 5.553], [6.325, 8.094, 2.375], [4.282, 4.819, 4.818], [5.139, 5.462, 2.051], [7.76, 1.013, 2.179], [3.057, 5.794, 0.159], [4.995, 3.378, 8.328], [7.478, 3.809, 3.167]]}}, "structure_relaxed_by_dft": {"cubic_cell_side_angstrom": 10.86, "positions_angstrom": {"Mg": [[1.047, 5.881, 8.508], [9.14, 6.534, 3.552], [4.014, 1.758, 4.545], [2.108, 9.462, 4.494], [7.272, 7.464, 5.449], [1.85, 6.417, 3.615], [5.627, 10.255, 0.58], [9.908, 3.158, 3.006], [1.326, 8.46, 7.317], [7.336, 2.573, 0.113]], "N": [[4.674, 5.148, 0.439], [0.236, 2.255, 4.401], [7.467, 4.658, 10.601], [9.509, 5.074, 8.523], [6.81, 8.608, 0.859], [5.489, 5.035, 8.512], [2.248, 5.317, 1.676], [8.123, 2.642, 2.15], [5.796, 2.595, 7.014], [4.012, 10.226, 10.326]], "O": [[10.343, 8.825, 2.054], [2.555, 9.135, 8.744], [0.72, 7.025, 0.628], [5.755, 5.096, 5.512], [7.383, 7.434, 3.395], [0.556, 9.08, 5.668], [6.648, 3.025, 4.395], [5.101, 7.228, 6.916], [3.322, 7.419, 10.792], [9.252, 7.532, 5.264], [2.476, 0.698, 8.054], [5.042, 7.024, 2.375], [10.847, 6.12, 2.83], [7.403, 0.539, 7.315], [1.884, 8.23, 2.924], [4.891, 0.028, 7.838], [5.409, 0.529, 5.297], [2.51, 2.34, 2.831], [9.481, 10.013, 4.278], [5.626, 2.974, 9.822], [7.197, 0.45, 3.566], [7.954, 4.221, 6.427], [10.107, 5.101, 0.286], [2.362, 6.708, 7.33], [2.544, 0.518, 4.55], [10.599, 4.539, 6.046], [9.144, 0.236, 1.861], [1.64, 9.363, 0.5], [3.813, 3.425, 5.387], [7.638, 6.807, 7.467], [9.194, 9.542, 6.987], [1.66, 4.445, 4.211], [6.565, 4.848, 2.362], [3.164, 8.716, 5.912], [9.566, 0.435, 8.909], [0.474, 3.74, 1.886], [6.739, 0.878, 0.907], [7.589, 9.609, 9.241], [2.175, 5.188, 9.844], [3.477, 6.241, 5.036], [10.587, 7.362, 8.003], [1.589, 2.907, 6.667], [5.566, 9.447, 3.102], [8.64, 7.352, 9.83], [3.426, 3.059, 8.45], [8.73, 4.608, 3.759], [6.063, 7.46, 9.418], [4.232, 4.643, 3.188], [9.633, 2.563, 7.47], [0.795, 2.301, 9.091], [0.704, 0.103, 2.847], [6.815, 9.289, 5.488], [9.22, 2.803, 10.043]], "Si": [[10.097, 10.227, 2.802], [8.428, 10.414, 8.102], [2.899, 8.94, 10.424], [5.886, 0.855, 6.881], [3.568, 10.533, 8.723], [1.945, 3.88, 2.599], [10.073, 1.964, 8.91], [0.42, 5.527, 1.355], [9.126, 6.789, 8.381], [6.292, 10.243, 4.369], [2.076, 2.262, 8.06], [1.412, 1.299, 3.696], [9.034, 4.508, 10.132], [9.408, 4.112, 7.087], [3.54, 7.253, 6.379], [7.305, 8.255, 10.174], [5.885, 4.67, 10.185], [6.546, 3.679, 5.882], [6.044, 6.584, 8.067], [0.821, 3.493, 5.358], [0.96, 8.327, 1.566], [9.812, 9.018, 5.549], [6.311, 8.085, 2.379], [4.269, 4.813, 4.819], [5.122, 5.448, 2.053], [7.756, 1.012, 2.168], [3.05, 5.787, 0.157], [5.001, 3.374, 8.322], [7.474, 3.802, 3.164]]}}, "run_times": ["melt and quench on the learned potential PET-MAD-S 1.6 (with VASP's single points, to correct its pressure), 6 runs (99 to 102 atoms): 6,532 to 6,983 s each on 4 vCPUs (AMD EPYC).", "r²SCAN+rVV10 relaxation in VASP, 6 runs (99 to 102 atoms): 187 to 717 s each on 16 vCPUs (AMD EPYC, Intel Xeon).", "r²SCAN response to a field in VASP, 3 runs (99 to 102 atoms): 764 to 1,174 s each on 16 vCPUs (AMD EPYC, Intel Xeon).", "r²SCAN response to a field in VASP (again, by damped steps, as the Born charges had missed their sum rule) (102 atoms): 1,306 s on 16 vCPUs (Intel Xeon).", "r²SCAN+rVV10 force constants in VASP, 3 runs (99 to 102 atoms): 406 to 900 s each on 16 vCPUs (AMD EPYC, Intel Xeon).", "r²SCAN+rVV10 elastic constants in VASP, 5 runs (99 to 102 atoms): 691 to 1,550 s each on 16 vCPUs (AMD EPYC, Intel Xeon).", "HSE06 levels in VASP, 3 runs (99 to 102 atoms): 106 to 259 s each on 16 vCPUs (AMD EPYC, Intel Xeon).", "r²SCAN optical spectrum in VASP, 3 runs (99 to 102 atoms): 341 to 477 s each on 16 vCPUs (AMD EPYC, Intel Xeon)."]}